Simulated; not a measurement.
{"formula": "Sr6CaHf(BO3)6", "space_group": "R-3", "property": "point defect", "of": {"defect": "F on O's site", "site": ["O", "18f", 0.0068, 0.2641, 0.1906]}, "method": {"name": "r²SCAN supercell at one k-point, searched from several starting structures in PBEsol, corrected for its size, and set against HSE06's band edges", "program": "VASP 6.6.1, with our DFT code for the band edges and the permittivity, and pydefect 0.10.1 for the correction"}, "notes": ["A charge more negative than −1 would be unusual for this defect, and isn't counted. Its last electrons may be trapped on the host's atoms beside it. Whether a charge more negative than −1 is stable isn't known, since that turns on an energy that this method can't give.", "The remaining notes are on the crystal's structure and ground state.", "The gap in r²SCAN is typically 20 to 30% too narrow, by our tests."], "caution": "Some of these results are doubtful; see the notes after them.", "structure": {"cell": {"a": 12.291, "c": 9.325}, "sites": [["Sr", "18f", 0.0362, 0.4666, 0.3128], ["Ca", "3a", 0, 0, 0], ["Hf", "3b", 0, 0, 0.5], ["B", "18f", 0.0597, 0.1961, 0.2376], ["O", "18f", 0.0068, 0.2641, 0.1906], ["O", "18f", 0.0345, 0.8669, 0.1538], ["O", "18f", 0.0437, 0.1587, 0.3825]], "relaxed_in": "r²SCAN", "starting_structure": "a calculated one from the Materials Cloud three-dimensional crystals database, as copied in the data set Massive Atomic Diversity"}, "values": {"host_band_gap_eV": 6.46, "stable_charges": [1, -1], "further_charges_may_be_stable": true, "transition_levels": [{"charges": "+1/-1", "above_valence_band_eV": 4.92, "below_conduction_band_eV": 1.55}], "formation_energy_with_fermi_level_at_valence_band_top_eV": {"+1": -2.59, "0": 2.65, "-1": 7.25}, "formation_energy_with_fermi_level_in_mid_gap_eV": 0.64, "growth_for_these_energies": {"favours_the_defect": "most", "chemical_potentials_from_elements_at_0_K_eV": {"F": -5.13, "O": -4.39}, "in_equilibrium_with": ["solid SrCaB₂O₅ (structure by analogy)", "solid SrHf(BO₃)₂ from OQMD", "solid HfB₂ from the Materials Project", "solid SrF₂ from the Materials Project", "solid Sr₃B₆O₁₁F₂ from the Materials Project"]}, "capture_of_a_carrier": {"charge_before": -1, "captures": "hole", "zero_phonon_line_eV": 4.59, "relaxation_energy_eV": 2.42, "mean_phonon_energy_meV": 75, "huang_rhys_factor": null, "classical_barrier_to_nonradiative_capture_eV": 0.49, "emission_peak_if_radiative_eV": 2.17, "emission_width_at_300_K_eV": 1.06}}, "ground_state": {"method": "r²SCAN", "program": "our DFT code", "energy_above_hull_meV_per_atom": 0, "magnetic_order": "none"}, "notes_on_the_results": {"notes": ["Charges from +1 to −3 were calculated, in a supercell of 128 atoms whose images lie 12.3 Å apart. There, at one mean-value k-point, away from Γ, VASP relaxed 20 defect structures with PBEsol, and then, with r²SCAN, the best at each charge that the defect held. A relaxation stops, often at its first step in the second functional, once it is predicted to gain under 4 meV more in the first or 8 meV in the second, and that gain is counted. One that runs out of steps may have up to 50 meV left. The size correction (after Kumagai and Oba) uses a static permittivity of 11.5 to 11.7 by axis. Of three sites it is on the one that is lowest at a charge of +1, by 0.04 and 0.54 eV in PBEsol. Its other charges were started only there, and on another site its levels may differ.", "Aligned by the mean electrostatic potential, HSE06's valence-band top lies 0.84 eV below r²SCAN's, and its conduction-band bottom 0.32 eV above r²SCAN's, whose gap is 5.30 eV with the supercell's settings. These values leave out spin–orbit coupling, which narrows the ground state's gap by 0.03 eV. Unless it is said below, a deep level stays put while those edges move, so its depth changes by that edge's shift.", "The level (+1/−1) takes more than one electron at once (negative U), and there the charge 0 lies 0.33 eV higher.", "At a charge of +1, it has 1 B at 1.46 Å, where O had 1 B at 1.36 Å. At a charge of −1, it has 3 Sr at 2.36 to 2.57 Å and 3 O at 2.75 to 2.79 Å, where O had 1 B at 1.36 Å, 2 O at 2.39 Å and 2 Sr at 2.52 to 2.59 Å (of which 1 B is now 3.03 Å away), and lies 0.5 Å off the site, and one B atom has moved 1.2 Å away from the defect's site. At a charge of −2, with one unpaired electron and 63% of the atoms' spin on one Hf and one B, it has 3 Sr at 2.35 to 2.55 Å and 3 O at 2.77 to 2.82 Å, where O had 1 B at 1.36 Å, 2 O at 2.39 Å and 2 Sr at 2.52 to 2.59 Å (of which 1 B is now 3.08 Å away), and lies 0.5 Å off the site, and one B atom has moved 1.3 Å away from the defect's site. At a charge of −3, it has 4 Sr at 2.36 to 2.77 Å and 3 O at 2.74 to 2.86 Å, where O had 1 B at 1.36 Å, 2 O at 2.39 Å and 3 Sr at 2.52 to 2.79 Å (of which 1 B is now 2.94 Å away), and lies 0.4 Å off the site, and one B atom has moved 1.2 Å away from the defect's site.", "At a charge of −1 the defect can capture a hole from the valence-band top, which frees 4.59 eV. The atoms then move, by 9.0 amu^½ Å in mass-weighted distance, and give 2.42 eV to phonons, so the emission peaks at 2.17 eV. Of that relaxation, 0.36 eV is the correction for the cell's size, mostly for the ions' polarisation beyond it. The motion and its forces are only those within the cell. By the forces that set off that motion, the phonons' mean energy is 75 meV, and so the Huang–Rhys factor is 32. That makes the band 1.00 eV wide at half its height in the cold, and 1.06 eV at 300 K. The two states' parabolas cross 0.49 eV up, which is the classical barrier to capture without light. Any error in HSE06's gap passes into these energies. This capture is at the level (0/−1), 4.59 eV above the valence-band top and 1.87 eV below the conduction-band bottom. That isn't among the levels above, since the state at a charge of 0 misses being stable by 0.33 eV where it comes nearest. In that state, with one unpaired electron and 48% of the atoms' spin on one B, it has 1 B at 1.59 Å, where O had 1 B at 1.36 Å, and lies 0.3 Å off the site. Stiff modes rule the phonons' mean energy, and far softer ones the atoms' motion, so that Huang–Rhys factor can't be trusted. The hole is taken from its band's edge, though by this method it first traps itself in this crystal, by 1.06 eV, which would lower the zero-phonon line by as much. In our tests in GaN, this method's emission peaks were 0.15 to 0.9 eV too low.", "These numbers aren't settled, and are only for information. With the Fermi level at the valence-band top, the formation energy came out at 13.24 eV at a charge of −2 and 19.61 eV at −3. Counted from the valence-band top, the runs put the level (−1/−2) at 6.00 eV and the level (−2/−3) at 6.37 eV.", "F₂ and O₂ are taken as no richer than at 1000 K and 1 bar, and all else is at 0 K. With the Fermi level less than 2.59 eV above the valence-band top its energy is below zero, so it would form until it had pushed the Fermi level back.", "Only the nearest neighbours are listed, so longer bonds may be left out. HSE06 often makes so wide a gap too narrow, by a few tenths of an eV or, in the widest, by over 2 eV, so levels may lie further from one edge or both than is given, and one just inside the true gap may be missed. The edges' error also passes into the formation energies of charged states, and of those with a shallow or localised carrier."], "on_the_method": {"known_error": "Twenty donors' levels were 0.15 eV from measured ones on average, but the seven deeper than 0.1 eV were 0.4 off and the worst 1.4; formation energies were 0.5 eV off for Schottky and Frenkel pairs, nearly all in halides, and a like calculation of neutral oxygen vacancies was 0.8 eV off."}}, "run_times": {"this_property": ["Our DFT code, HSE06 single point with band energies (32 atoms, 3×3×3 k-mesh, bands at 1 k-point): 1.8 min on 16 vCPUs (AMD EPYC).", "Our DFT code, r²SCAN single point with band energies (32 atoms, 54 k-points, bands at 4 k-points): 8 s on 16 vCPUs (AMD EPYC).", "Our DFT code, r²SCAN DFPT Γ-point phonons, permittivity and Born charges with their ground state (32 atoms, 3×3×3 k-mesh, further k-points of its own for the field's response): 65 s on 16 vCPUs (AMD EPYC).", "pydefect, finite-size charge corrections, 24 runs: 2 to 3 s each on 4 vCPUs, summing to 53 s.", "Its runs, timed or not, include those on the perfect crystal, and any on an element, but not those behind its hull of competing phases."]}}